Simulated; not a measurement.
{"formula": "Fe3Co4Rh", "space_group": "P4/mmm", "property": "plasma frequency and Fermi velocity", "method": {"name": "r²SCAN", "program": "The DFT code and BoltzTraP2 26.3.1", "known_error": "In our tests on 28 metals, its plasma frequencies missed the measured ones by 13% in the median and were mostly too high, most of all in the magnets Fe and FeSn, at 1.7 and 2.6 times the measured."}, "notes": ["BoltzTraP2 interpolated the bands from 486 irreducible k-points. The sums over the Fermi surface are at 300 K, without spin–orbit coupling. The plasma frequency is Drude's, unscreened. All electrons are taken to have one mean free path λ, which isn't calculated. Correlations that make electrons heavier are left out.", "These are the figures of the magnetic order that is given, and can change much with that order.", "The remaining notes are on the crystal's structure and ground state.", "r²SCAN puts the magnetic metals Cr, Fe and Co too low in energy beside many of their compounds, so one that has been made can seem unstable, most of all where that element is among its competing phases.", "r²SCAN can give a metal moments that are too large, or that the real one lacks, and can choose the wrong order."], "caution": "The crystal's structure or ground state is in some doubt; see the notes after the results.", "structure": {"cell": {"a": 4.004, "c": 5.866}, "sites": [["Fe", "1a", 0, 0, 0], ["Fe", "1b", 0, 0, 0.5], ["Fe", "1c", 0.5, 0.5, 0], ["Co", "4i", 0, 0.5, 0.2392], ["Rh", "1d", 0.5, 0.5, 0.5]], "relaxed_in": "r²SCAN", "starting_structure": "a calculated one from the Alexandria database"}, "values": {"plasma_frequency_eV": 5.96, "rms_fermi_velocity_1e5_m_per_s": 4.65, "resistivity_times_mean_free_path_1e-16_ohm_m2": 8.7, "lowest_plasma_frequency_eV": 5.88, "highest_plasma_frequency_eV": 6.11, "resistivity_times_mean_free_path_along_best_axis_1e-16_ohm_m2": 8.43, "resistivity_times_mean_free_path_along_worst_axis_1e-16_ohm_m2": 9.3, "spin_polarisation_of_current_percent": 60}, "ground_state": {"method": "r²SCAN", "program": "dft", "energy_above_hull_meV_per_atom": 34, "magnetic_order": "ferromagnetic"}, "notes_on_the_results": {"notes": ["The plasma frequency is 5.88 eV in the ab plane and 6.11 along c, with a root mean square of 5.96.", "The resistivity times λ is 8.43 × 10⁻¹⁶ Ω m² in the ab plane and 9.30 along c, with a harmonic mean of 8.70.", "The mean plasma frequency is 5.34 eV for the majority spin and 2.65 eV for the minority spin, which add in squares. In these sums the two spins have 0.13 and 0.61 states per eV and atom, with root-mean-square velocities of 9.94 and 2.28 × 10⁵ m/s. With one relaxation time, the current's spin polarisation is 60%, in favour of the majority spin.", "The remaining notes are on the crystal's structure and ground state.", "The ground state leaves out spin–orbit coupling, which is strong on Rh, and can change or remove the moments, and with them the order and any gap."]}, "run_times": {"this_property": ["r²SCAN single point with band energies, 6 runs (8 atoms, 864 k-points, spin-polarised): from 14 s (bands at 205 k-points) to 44 s (bands at 320 k-points) on 16 vCPUs (Intel Xeon), summing to 3.0 min.", "BoltzTraP2, band interpolation and Boltzmann transport, 3 runs (8 atoms, 14 bands): from 30 s (90 irreducible k-points) to 32 s (205 irreducible k-points) on 4 vCPUs (Intel Xeon), summing to 92 s.", "Together these used 54 vCPU-minutes."]}}